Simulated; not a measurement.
{"formula": "Au5Al4", "space_group": "Immm", "property": "plasma frequency and Fermi velocity", "method": {"name": "r²SCAN", "program": "The DFT code and BoltzTraP2 26.3.1", "known_error": "In our tests on 28 metals, its plasma frequencies missed the measured ones by 13% in the median and were mostly too high, most of all in the magnets Fe and FeSn, at 1.7 and 2.6 times the measured."}, "notes": ["BoltzTraP2 interpolated the bands from 4780 irreducible k-points. The sums over the Fermi surface are at 300 K, without spin–orbit coupling. The plasma frequency is Drude's, unscreened. All electrons are taken to have one mean free path λ, which isn't calculated. Correlations that make electrons heavier are left out."], "structure": {"cell": {"a": 3.274, "b": 8.279, "c": 10.952}, "sites": [["Au", "2a", 0, 0, 0], ["Au", "4g", 0, 0.3359, 0], ["Au", "4i", 0, 0, 0.2931], ["Al", "8l", 0, 0.3177, 0.3453]], "relaxed_in": "r²SCAN", "starting_structure": "a calculated one from the Alexandria database"}, "values": {"plasma_frequency_eV": 5.58, "rms_fermi_velocity_1e5_m_per_s": 9.48, "resistivity_times_mean_free_path_1e-16_ohm_m2": 15.7, "lowest_plasma_frequency_eV": 4.41, "highest_plasma_frequency_eV": 6.73, "resistivity_times_mean_free_path_along_best_axis_1e-16_ohm_m2": 11.3, "resistivity_times_mean_free_path_along_worst_axis_1e-16_ohm_m2": 22.9}, "ground_state": {"method": "r²SCAN", "program": "dft", "energy_above_hull_meV_per_atom": 88, "magnetic_order": "none"}, "notes_on_the_results": {"notes": ["The plasma frequency is 6.73 eV along a, 5.36 along c and 4.41 along b, with a root mean square of 5.58. On their own k-mesh, these sums have 0.22 states per eV and atom at the Fermi level.", "The resistivity times λ is 11.3 × 10⁻¹⁶ Ω m² along a, 16.9 along c and 22.9 along b, with a harmonic mean of 15.7."]}, "run_times": {"this_property": ["r²SCAN single point with band energies (9 atoms, 288 k-points, bands at 102 k-points): 17 s on 4 vCPUs (AMD EPYC).", "r²SCAN single point with band energies, 12 runs (9 atoms, 288 k-points): from 10 s (bands at 320 k-points) to 20 s (bands at 1,195 k-points) on 16 vCPUs, summing to 2.9 min.", "BoltzTraP2, band interpolation and Boltzmann transport, 4 runs (9 atoms, 5 bands): from 10 s (102 irreducible k-points) to 19 s (1,642 irreducible k-points) on 4 vCPUs (AMD EPYC), summing to 51 s.", "BoltzTraP2, band interpolation and Boltzmann transport (9 atoms, 5 bands, 4,780 irreducible k-points): 85 s on 32 vCPUs (AMD EPYC).", "Together these used 97 vCPU-minutes."]}}